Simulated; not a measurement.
{"formula": "GdTaO4", "space_group": "P2/c", "property": "Raman spectrum", "method": {"name": "harmonic modes at Γ, from force constants by displacements in r²SCAN, and Raman tensors by perturbation theory in PBEsol, with Placzek's formula for a powder's areas at 532 nm and 300 K, off resonance", "program": "The DFT code, with our own scripts for the modes, their symmetries and their areas", "known_error": "In our tests on 11 magnets with a gap, ten of them with a U, half of 62 measured Raman lines were met within 1.2%, and nine in ten within 3.8%."}, "notes": ["Strongest means of largest area. Widths aren't calculated, and a narrow line may stand taller.", "At third order the DFT code takes a magnet only in a GGA without a U, whose gap is usually far too narrow, and the response may then be several times too large. So the lines' areas, the permittivity and any longitudinal frequency are unsettled, and nothing that rests on them counts as a value.", "Only a few kinds of bond are examined in naming a mode's motion, so it may also stretch others.", "Scattering by magnons is left out.", "The values leave out spin–orbit coupling.", "The remaining notes are on the crystal's structure and ground state.", "In a wide-gap oxide of Ti, V, Nb, Ta, Mo or W, the gap in r²SCAN is typically 0 to 15% below the measured edge of absorption, by our tests.", "r²SCAN can choose the wrong magnetic order, or give one to a crystal that really has none."], "structure": {"cell": {"a": 5.167, "b": 5.515, "c": 5.356, "beta": 96.67}, "sites": [["Gd", "2e", 0, 0.2342, 0.25], ["Ta", "2f", 0.5, 0.6913, 0.25], ["O", "4g", 0.2535, 0.0877, 0.604], ["O", "4g", 0.2713, 0.437, 0.9921]], "relaxed_in": "r²SCAN", "starting_structure": "a calculated one from the Materials Project"}, "values": {"lines_allowed_by_symmetry": 18, "strongest_line_cm-1": null, "strongest_line_percent_of_area": null, "strongest_line_efficiency_1e-9_per_cm_per_sr": null, "total_efficiency_1e-9_per_cm_per_sr": null, "lines": [{"frequency_cm-1": 106, "symmetry": "Bg", "area_percent_of_strongest": null, "kinetic_energy_and_motion": "Gd 55%, Ta 42%"}, {"frequency_cm-1": 111, "symmetry": "Ag", "area_percent_of_strongest": null, "kinetic_energy_and_motion": "Gd 48%, Ta 42%"}, {"frequency_cm-1": 123, "symmetry": "Bg", "area_percent_of_strongest": null, "kinetic_energy_and_motion": "Gd 81%, Ta 18%"}, {"frequency_cm-1": 146, "symmetry": "Bg", "area_percent_of_strongest": null, "kinetic_energy_and_motion": "Ta 46%, Gd 42%"}, {"frequency_cm-1": 175, "symmetry": "Bg", "area_percent_of_strongest": null, "kinetic_energy_and_motion": "O 53%, Ta 46%"}, {"frequency_cm-1": 181, "symmetry": "Ag", "area_percent_of_strongest": null, "kinetic_energy_and_motion": "Gd 46%, O 34%, Ta 20%"}, {"frequency_cm-1": 225, "symmetry": "Ag", "area_percent_of_strongest": null, "kinetic_energy_and_motion": "O 77%, Ta 19%"}, {"frequency_cm-1": 272, "symmetry": "Bg", "area_percent_of_strongest": null, "kinetic_energy_and_motion": "O 44%, Ta 38%, Gd 18%"}, {"frequency_cm-1": 272, "symmetry": "Ag", "area_percent_of_strongest": null, "kinetic_energy_and_motion": "O 86%"}, {"frequency_cm-1": 335, "symmetry": "Bg", "area_percent_of_strongest": null, "kinetic_energy_and_motion": "O 98%"}, {"frequency_cm-1": 409, "symmetry": "Bg", "area_percent_of_strongest": null, "kinetic_energy_and_motion": "O 98%"}, {"frequency_cm-1": 412, "symmetry": "Ag", "area_percent_of_strongest": null, "kinetic_energy_and_motion": "O 99%"}, {"frequency_cm-1": 500, "symmetry": "Bg", "area_percent_of_strongest": null, "kinetic_energy_and_motion": "O 99%; stretches Ta–O"}, {"frequency_cm-1": 501, "symmetry": "Ag", "area_percent_of_strongest": null, "kinetic_energy_and_motion": "O 100%; stretches Ta–O"}, {"frequency_cm-1": 645, "symmetry": "Bg", "area_percent_of_strongest": null, "kinetic_energy_and_motion": "O 98%; stretches Ta–O"}, {"frequency_cm-1": 653, "symmetry": "Ag", "area_percent_of_strongest": null, "kinetic_energy_and_motion": "O 96%; stretches Ta–O"}, {"frequency_cm-1": 674, "symmetry": "Bg", "area_percent_of_strongest": null, "kinetic_energy_and_motion": "O 94%; stretches Ta–O"}, {"frequency_cm-1": 808, "symmetry": "Ag", "area_percent_of_strongest": null, "kinetic_energy_and_motion": "O 97%; stretches Ta–O"}], "optical_modes_by_where_symmetry_allows_them": {"Raman": "8Ag + 10Bg", "infrared": "7Au + 8Bu"}, "mean_electronic_permittivity_in_PBEsol": null}, "ground_state": {"method": "r²SCAN", "program": "dft", "energy_above_hull_meV_per_atom": 0, "magnetic_order": "antiferromagnetic"}, "notes_on_the_results": {"notes": ["By the unsettled areas, the line of largest area, at 808 cm⁻¹ and of symmetry Ag, has an efficiency of 276 × 10⁻⁹ per cm and steradian, and 24% of the area of all the lines. Together, they have 1139 × 10⁻⁹ per cm and steradian.", "In the vibration at 808 cm⁻¹, with the largest move of an atom taken as 0.1 Å, the first-order changes of length include +0.01 to +0.10 Å for Ta–O (1.87 to 2.21 Å long, and changing most at 1.87) and −0.07 to −0.01 Å for Gd–O (2.32 to 2.55 Å long, and changing most at 2.39).", "For the three strongest lines by the unsettled areas, the sites with at least 15% of the kinetic energy are: O1 (82%) and O2 (15%) in the Ag line at 808 cm⁻¹; O1 (79%) in the Ag line at 272 cm⁻¹; O2 (73%) and Ta (19%) in the Ag line at 225 cm⁻¹. An element's sites are numbered in the structure's order.", "A separate calculation of its harmonic spectrum, by frozen waves, found no imaginary mode at its own wavevectors."]}, "run_times": {"this_property": ["r²SCAN finite-difference Γ-point phonons with their ground state (12 atoms, 60 k-points, spin-polarised): 6.3 min on 16 vCPUs (AMD EPYC).", "PBEsol single point (12 atoms, 60 k-points, spin-polarised): 16 s on 4 vCPUs (AMD EPYC).", "PBEsol single point (12 atoms, 280 k-points, spin-polarised): 16 s on 16 vCPUs (AMD EPYC).", "PBEsol DFPT Raman tensors and χ⁽²⁾ with their ground state (12 atoms, 3×3×3 k-mesh, 4×4×4 k-mesh for the field's response in a reduced basis, spin-polarised): 7.2 min on 16 vCPUs (AMD EPYC).", "PBEsol single point with band energies, 2 runs (12 atoms, 280 k-points, spin-polarised): 20 s (bands at 25 k-points) and 34 s (bands at 148 k-points) on 16 vCPUs (AMD EPYC).", "Together these used 3.9 vCPU-hours."]}}